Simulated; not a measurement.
{"formula": "C6H10Cl2Cu2N2O2", "space_group": "C2/c", "property": "refractive index and optical absorption", "method": {"name": "r²SCAN+rVV10 by independent particles, moved to HSE06's gap, without excitons, local fields, phonons or spin–orbit coupling", "program": "dft", "known_error": "In our tests on 54 crystals with direct gaps over 1.2 eV, it missed the refractive index measured below the gap by 3% on average, while Abbe numbers were about a quarter too high, and absorption near the edge was often only half the measured."}, "notes": ["Local fields would lower the index and the absorption most for light polarised perpendicular to its chains.", "Coordinates of k are in the reciprocal axes of the conventional cell.", "The remaining notes are on the crystal's structure and ground state.", "r²SCAN binds monovalent Cu in halides too weakly against divalent Cu and the metal, by 0.3 to 0.5 eV for each Cu atom in our tests against measurement. So it makes the real CuCl, CuBr and CuI unstable, and halides with less Cu too stable.", "r²SCAN+rVV10 puts Cu's and Ag's filled d levels too high, so such a compound's gap is typically 0.6 to 1.1 eV too narrow, and can close."], "values": {"refractive_index_at_long_wavelengths": 1.71, "electronic_permittivity": 2.92, "refractive_index_at_589_nm": 1.74, "refractive_index_at_589_nm_by_polarisation": {"at 31° from c": 1.64, "along b": 1.78, "at 40° from a": 1.81}, "birefringence_at_long_wavelengths": 0.152, "birefringence_at_589_nm": 0.172, "abbe_number": 27, "onset_of_direct_absorption_at_1_per_μm_eV": 4.39, "onset_above_band_gap_eV": 0.15, "onset_of_direct_absorption_at_10_per_μm_eV": 4.65, "direct_absorption_at_589_nm_per_μm": 0, "efficiency_of_an_ideal_solar_cell_0.5_μm_thick_by_direct_absorption_percent": 0.0}, "structure": {"cell": {"a": 13.391, "b": 13.189, "c": 6.196, "beta": 98.85}, "sites": [["N", "8f", 0.1103, 0.1824, 0.2748], ["H", "8f", 0.0377, 0.0892, 0.0285], ["H", "8f", 0.0375, 0.2758, 0.0276], ["H", "8f", 0.0948, 0.3407, 0.263], ["H", "8f", 0.0948, 0.0238, 0.2647], ["H", "8f", 0.1259, 0.1822, 0.4418], ["Cu", "8f", 0.2494, 0.1719, 0.1848], ["C", "8f", 0.0501, 0.2741, 0.2067], ["C", "8f", 0.0502, 0.0906, 0.2073], ["C", "8f", 0.157, 0.4167, 0.7039], ["O", "8f", 0.0966, 0.4729, 0.6296], ["Cl", "8f", 0.1984, 0.1569, 0.8008]], "relaxed_in": "r²SCAN+rVV10", "starting_structure": "a measured one from the Crystallography Open Database"}, "ground_state": {"method": "r²SCAN+rVV10", "program": "dft", "energy_above_hull_meV_per_atom": 223, "magnetic_order": "none"}, "notes_on_the_results": {"notes": ["Every transition is moved up by 1.19 eV, which makes the least direct gap 4.28 eV, as in HSE06. The band gap in HSE06 is 4.24 eV, and without phonons nothing is absorbed between the two.", "The transition across r²SCAN+rVV10's least direct gap, at a point near k = (0.35, 0, 0.34), is weak: its Kane energy 2|p|²/m is 0.01 eV, as a mean over polarisations. No transition at that point up to 3.0 eV higher has a mean Kane energy of 1 eV.", "The polarisations' onsets lie close together: their spread, from where one reaches 1 per μm to where all do, is 0.03 eV.", "Up to 11 eV, the mean ε₂, smoothed by 0.1 eV, has 5 peaks, of which the lowest in energy and the most prominent are 2.8 at 5.2 eV, 1.9 at 6.2 eV, 0.92 at 7.0 eV and 2.0 at 9.9 eV.", "The onsets share the error of HSE06's gap. In our tests on crystals other than halides to which it gave 4 to 6 eV, HSE06 missed 14 measured band gaps by 0.4 eV on average, nearly always too narrow, and 28 edges of absorption by as much, either way."]}, "run_times": {"this_property": ["HSE06 single point with band energies (48 atoms, 12 k-points, bands at 5 k-points): 34 s on 16 vCPUs (AMD EPYC).", "r²SCAN+rVV10 single point with independent-particle optics (48 atoms, 30 k-points, 15-point k-mesh for the optics, 233 bands, k·p interpolation between the k-points): 34 s on 16 vCPUs (AMD EPYC).", "r²SCAN+rVV10 single point with independent-particle optics (48 atoms, 30 k-points, 1 k-point for the optics, 70 empty bands): 21 s on 16 vCPUs (AMD EPYC).", "Together these used 24 vCPU-minutes."]}}